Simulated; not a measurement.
{"material": "amorphous HfSiO₄", "defect": "Ce in place of Si", "method": "These results are calculated by density functional theory, in the hybrid HSE06 unless a key names another functional. The film is modelled by 6 periodic cells, with no surface, which were chosen from 8 for a low energy, a wide gap and few dangling bonds. First the learned potential PET-MAD-S 1.6 quenched them from the melt at about 70 K/ps, with springs to keep hot anions from pairing. r²SCAN then aged each by keeping whichever of over 100 local disturbances lowered it, and r²SCAN+rVV10 relaxed it to zero stress. Plain r²SCAN then relaxed its atoms once more. Each site is a random Si atom of a cell. The film only relaxes about the defect, and isn't melted or annealed with it, so an impurity that was there during growth may be bonded otherwise. Our plane-wave PAW DFT code relaxed each charge at fixed volume and spin, first in r²SCAN (500 eV) from distorted starts and from the neighbouring charges' structures, and then in HSE06 (450 eV) from the best of those, at Γ. Spin–orbit coupling and zero-point motion are left out. Charged cells have Kumagai and Oba's correction, and vertical levels that of Gake et al., both in our own code, with the film's dielectric constants from perturbation theory in r²SCAN, at Γ in one to three of its cells.", "known_error": "In our tests, mostly on vacancies, H and main-group guests in oxides and nitrides, a site's thermodynamic level in HSE06 moved by 0.05 eV in VASP at the same structures (root mean square), by 0.2 in a cell four times as large, and by 0.2 with 60% more starts, which moved a mean of six sites by 0.1. Most hardly moved, and a few by 1 eV or more. Those starts moved HSE06's vertical levels by 0.4 eV, and formation energies in both HSE06 and r²SCAN by 0.2, apart from two sites in Si₃N₄. Where we compared them, HSE06's gaps of such cells lay from about 1.5 eV under measured ones (SiO₂ and AlN) to about 1 over (Nb₂O₅), so whether a level near an edge is in a real film's gap isn't settled.", "check_against_measurements": "In HSE06, eleven vertical levels in amorphous oxides were 0.9 eV from measured absorption, photoemission and detrapping energies (root mean square), which misses our bar of 0.6, though an absorption also has the attraction that these leave out. The error in a change was 1.2 eV, against 2.1 for predicting none. HSE06's thermodynamic levels in two silicate glasses failed against redox potentials in melts: under 80% of pairs were in order, and changes were worse than predicting none. A melt compensates each charge and these cells don't, and the errors follow the defect's charge, by about 1 eV for each unit.", "definitions": "A level is the Fermi level at which two relaxed charges are equal in energy, whatever barrier lies between them. A vertical level keeps the atoms of its first charge, and has no attraction between electron and hole. Each method's edges are its own highest filled and lowest empty levels of the same cell with nothing added. They can be tail states, and they and the film's own traps can lie on the miscoordinated atoms that a fast quench leaves. U is the level at which a charge gains an electron less that at which it loses one. It is given only at sites where every carrier is on or beside the defect, and the spin on the Ce changes in both steps with no bond between anions made or broken, so its mean needn't be the difference of the mean levels. A carrier counts as spread if under about half of it lies in a sphere of 15 atoms' volume. So small a cell can't hold a shallow, hydrogen-like state. A state with no unpaired electron is spin-restricted. Each method has its own state of each charge, which is the lowest that it found, except that one with a spread carrier has to be 0.7 eV lower to count, and one with a carrier trapped elsewhere 0.5 eV. Charges that weren't tried can be lower, as the film itself can trap further carriers. A bond is any contact within 0.45 Å of the covalent radii's sum that no third atom bridges at over 80°. Formation energies have the Fermi level at the method's own valence edge, and exchange atoms with fcc Ce and Si. They leave out what the glass itself gained, where undoing the defect shows a gain. If the Ce held all the change, its formal valence would be the charge plus 4. An atom's spin or share is that in its Voronoi cell.", "charges_tried": ["+1", "0", "−1"], "site": "6 of 6", "place_angstrom": [8.27, 9.43, 0.6], "bonds_of_the_Si_that_was_there_in_r2scan": "O at 1.59, O at 1.60, O at 1.62, O at 1.62 Å", "the_host_cells_atoms_by_number_of_bonds_in_r2scan": {"Hf": {"5": 3, "6": 12, "7": 3}, "O": {"2": 36, "3": 36}, "Si": {"4": 18}}, "structure_before_relaxing_made_from_the_r2scan_host": {"lattice_angstrom": [[11.503, -0.005, 0.246], [-0.005, 11.708, -0.087], [0.246, -0.087, 11.244]], "positions_angstrom": {"Hf1": [4.73, 9.12, 5.4], "Hf2": [11.22, 11.03, 1.56], "Hf3": [3.26, 10.63, 8.06], "Hf4": [6.1, 2.56, 10.02], "Hf5": [11.15, 4.14, 5.41], "Hf6": [0.31, 0.24, 9.45], "Hf7": [7.0, 9.18, 3.42], "Hf8": [7.96, 3.81, 1.02], "Hf9": [5.01, 0.48, 4.88], "Hf10": [8.44, 10.36, 5.98], "Hf11": [10.75, 2.57, 1.66], "Hf12": [3.76, 6.9, 3.51], "Hf13": [0.2, 5.58, 2.58], "Hf14": [6.19, 4.19, 4.73], "Hf15": [1.15, 3.53, 7.86], "Hf16": [9.31, 4.44, 9.1], "Hf17": [8.78, 1.14, 3.91], "Hf18": [2.84, 3.65, 4.81], "O19": [5.08, 11.12, 8.54], "O20": [7.39, 2.62, 5.31], "O21": [8.07, 10.08, 10.47], "O22": [9.92, 3.2, 11.4], "O23": [4.56, 1.51, 2.3], "O24": [4.51, 2.45, 4.93], "O25": [8.38, 10.76, 4.04], "O26": [1.13, 10.72, 4.95], "O27": [1.14, 11.14, 7.56], "O28": [5.47, 7.88, 3.83], "O29": [8.85, 7.53, 6.06], "O30": [4.18, 7.17, 1.52], "O31": [2.45, 2.82, 10.64], "O32": [10.13, 10.99, 9.15], "O33": [10.37, 10.15, 6.42], "O34": [10.85, 6.95, 7.58], "O35": [1.98, 6.53, 2.33], "O36": [0.61, 4.25, 0.92], "O37": [5.68, 4.45, 6.58], "O38": [0.27, 2.0, 8.65], "O39": [9.81, 2.66, 5.28], "O40": [4.0, 8.75, 7.37], "O41": [4.64, 1.43, 10.72], "O42": [2.02, 6.72, 7.61], "O43": [6.63, 2.12, 0.71], "O44": [2.31, 2.56, 3.18], "O45": [0.53, 8.11, 9.31], "O46": [8.84, 2.58, 2.45], "O47": [6.76, 9.24, 5.72], "O48": [8.51, 5.93, 8.13], "O49": [2.34, 0.88, 1.07], "O50": [6.34, 3.58, 2.67], "O51": [1.36, 5.11, 4.4], "O52": [9.48, 10.23, 1.32], "O53": [10.56, 0.79, 2.93], "O54": [6.78, 1.02, 3.3], "O55": [6.97, 9.44, 1.51], "O56": [10.72, 6.71, 1.57], "O57": [3.85, 10.98, 6.02], "O58": [3.78, 7.14, 5.62], "O59": [7.65, 5.52, 4.67], "O60": [10.01, 5.72, 10.44], "O61": [7.64, 3.94, 10.27], "O62": [2.98, 5.41, 11.24], "O63": [4.44, 6.16, 8.07], "O64": [8.8, 0.68, 6.1], "O65": [1.87, 8.01, 0.22], "O66": [6.29, 0.24, 6.39], "O67": [1.07, 8.8, 6.71], "O68": [2.98, 0.01, 3.55], "O69": [2.47, 0.39, 9.62], "O70": [3.12, 4.03, 7.05], "O71": [11.27, 0.98, 0.4], "O72": [0.74, 10.19, 10.8], "O73": [3.01, 9.03, 3.99], "O74": [6.84, 1.36, 8.74], "O75": [4.89, 3.74, 9.03], "O76": [7.73, 10.74, 7.99], "O77": [4.26, 5.01, 4.05], "O78": [1.16, 2.95, 5.82], "O79": [8.34, 5.67, 1.42], "O80": [8.46, 7.83, 3.58], "O81": [10.28, 5.95, 4.47], "O82": [1.17, 4.69, 9.47], "O83": [10.96, 4.36, 7.49], "O84": [5.42, 10.47, 3.91], "O85": [8.8, 7.98, 0.19], "O86": [8.98, 8.61, 8.41], "O87": [11.08, 3.72, 3.33], "O88": [8.7, 2.96, 7.78], "O89": [1.09, 10.15, 2.43], "O90": [2.82, 9.36, 9.46], "Si91": [2.98, 1.28, 2.51], "Si92": [8.6, 2.3, 6.36], "Si93": [3.53, 7.18, 7.22], "Si94": [1.56, 8.88, 10.3], "Si95": [0.46, 10.25, 6.33], "Si96": [6.07, 2.03, 2.23], "Si97": [6.41, 0.03, 7.99], "Si98": [2.75, 6.85, 0.89], "Si99": [9.26, 7.24, 7.6], "Si100": [3.07, 1.34, 10.81], "Si101": [0.71, 7.64, 7.78], "Si102": [1.84, 4.31, 10.87], "Si103": [9.43, 6.55, 0.59], "Si104": [4.55, 4.57, 7.71], "Si105": [8.79, 6.67, 4.64], "Si106": [8.82, 10.08, 9.07], "Si107": [2.06, 10.32, 3.7], "Ce108": [8.27, 9.43, 0.6]}}, "gap_in_hse06_ev": 5.85, "gap_in_r2scan_ev": 4.68, "levels": [{"charges": "+1/0", "above_valence_edge_in_hse06_ev": 0.69, "below_conduction_edge_in_hse06_ev": 5.17, "above_valence_edge_in_r2scan_ev": -0.07, "notes_on_hse06": ["Here the spin changes on the atoms beside the Ce, and hardly on the Ce itself."]}, {"charges": "0/−1", "above_valence_edge_in_hse06_ev": 4.01, "below_conduction_edge_in_hse06_ev": 1.84, "above_valence_edge_in_r2scan_ev": 3.49}], "vertical_levels": [{"from_charge": "+1", "to_charge": "0", "above_valence_edge_in_hse06_ev": 2.62, "below_conduction_edge_in_hse06_ev": 3.23}, {"from_charge": "0", "to_charge": "+1", "above_valence_edge_in_hse06_ev": -0.35, "below_conduction_edge_in_hse06_ev": 6.2, "notes_on_hse06": ["Here it lies within the valence band."]}, {"from_charge": "0", "to_charge": "−1", "above_valence_edge_in_hse06_ev": 5.44, "below_conduction_edge_in_hse06_ev": 0.41}, {"from_charge": "−1", "to_charge": "0", "above_valence_edge_in_hse06_ev": 2.6, "below_conduction_edge_in_hse06_ev": 3.26}], "states_in_hse06": [{"charge": "+1", "unpaired_electrons": 1, "carriers": "on or beside the defect", "lowest_of_the_charges_tried_at_fermi_levels": "below 0.69 eV", "formation_energy_in_r2scan_ev": 1.08, "correction_included_in_hse06_ev": 0.47, "bonds_of_the_added_Ce": "O at 1.96, O at 2.06, O at 2.11, O at 2.50, O at 2.58, O at 2.77 Å", "atoms_with_most_spin": [{"atom": "O52", "spin": 0.89, "from_the_added_atom_angstrom": 2.5, "bonds": "Hf at 2.04, Ce at 2.50 Å"}], "other_minima": [{"uncorrected_energy_over_this_in_hse06_ev": -0.11, "unpaired_electrons": 1, "carriers": "some trapped elsewhere in the film"}, {"uncorrected_energy_over_this_in_hse06_ev": 0.49, "unpaired_electrons": 1}], "unpaired_electrons_tried_in_either_method": [1], "starts": {"HSE06": 4, "r²SCAN": 9}, "largest_force_ev_per_angstrom": 0.041, "relaxed_positions_of_atoms_that_moved_over_0.15_angstrom": {"Hf3": [3.34, 10.61, 8.26], "Hf7": [6.96, 9.39, 3.58], "Hf9": [4.91, 0.6, 5.14], "Hf10": [8.58, 10.34, 6.07], "Hf13": [0.3, 5.43, 2.55], "Hf16": [9.07, 4.54, 8.78], "O19": [5.18, 11.02, 8.69], "O20": [7.28, 2.67, 5.17], "O21": [7.76, 9.57, 10.19], "O23": [4.54, 1.78, 2.2], "O26": [1.29, 10.89, 5.0], "O27": [1.22, 11.0, 7.67], "O29": [8.95, 7.64, 5.71], "O32": [10.03, 10.9, 9.34], "O33": [10.51, 10.47, 6.39], "O36": [0.74, 4.05, 0.95], "O42": [1.95, 6.67, 7.44], "O45": [0.61, 8.14, 9.12], "O48": [8.38, 6.15, 7.9], "O52": [9.51, 9.78, 1.45], "O53": [10.42, 0.65, 2.84], "O55": [6.63, 9.63, 1.68], "O56": [10.92, 6.37, 1.33], "O57": [3.84, 11.01, 6.2], "O60": [10.21, 5.48, 10.08], "O62": [3.06, 5.3, 11.32], "O64": [8.55, 0.68, 6.01], "O65": [1.77, 7.82, 0.16], "O66": [6.07, 0.67, 6.71], "O67": [0.99, 8.77, 6.49], "O68": [3.1, 0.11, 3.56], "O72": [0.69, 10.04, 10.83], "O74": [6.98, 1.27, 9.1], "O79": [8.37, 5.89, 0.94], "O80": [8.27, 7.8, 3.24], "O81": [10.19, 5.92, 4.18], "O83": [10.81, 4.28, 7.47], "O84": [5.42, 10.65, 4.14], "O85": [9.48, 7.92, -0.21], "O86": [9.01, 8.83, 7.93], "O88": [8.42, 3.0, 7.66], "O90": [2.91, 9.32, 9.65], "Si92": [8.42, 2.3, 6.26], "Si97": [6.42, 0.11, 8.17], "Si99": [9.25, 7.35, 7.28], "Si101": [0.68, 7.64, 7.6], "Si103": [9.79, 6.37, 0.2], "Si105": [8.74, 6.7, 4.34], "Si107": [2.16, 10.44, 3.72], "Ce108": [7.64, 8.35, 0.6]}}, {"charge": "0", "unpaired_electrons": 0, "lowest_of_the_charges_tried_at_fermi_levels": "above 0.69 eV and below 4.01 eV", "formation_energy_in_r2scan_ev": 1.01, "bonds_of_the_added_Ce": "O at 2.03, O at 2.08, O at 2.13, O at 2.15, O at 2.68, O at 2.75 Å", "unpaired_electrons_tried_in_either_method": [0], "starts": {"HSE06": 1, "r²SCAN": 9}, "largest_force_ev_per_angstrom": 0.039, "relaxed_positions_of_atoms_that_moved_over_0.15_angstrom": {"Hf1": [4.74, 9.17, 5.57], "Hf3": [3.38, 10.64, 8.28], "Hf7": [6.92, 9.36, 3.54], "Hf9": [4.98, 0.59, 5.13], "Hf10": [8.58, 10.31, 6.06], "Hf13": [0.26, 5.47, 2.49], "Hf14": [6.11, 4.31, 4.71], "Hf16": [9.01, 4.5, 8.75], "O19": [5.25, 11.0, 8.65], "O20": [7.26, 2.73, 5.22], "O21": [7.91, 9.7, 10.27], "O23": [4.51, 1.83, 2.2], "O26": [1.32, 10.91, 5.03], "O27": [1.26, 10.96, 7.68], "O29": [9.0, 7.64, 5.76], "O31": [2.73, 2.77, 10.79], "O33": [10.51, 10.51, 6.38], "O36": [0.72, 4.06, 0.93], "O40": [3.79, 8.71, 7.44], "O41": [4.74, 1.22, 10.74], "O42": [1.9, 6.62, 7.34], "O43": [6.65, 2.27, 0.75], "O45": [0.83, 8.22, 9.09], "O47": [6.77, 9.32, 5.87], "O48": [8.36, 6.16, 7.93], "O52": [9.74, 9.83, 1.53], "O55": [6.7, 9.55, 1.65], "O56": [10.96, 6.38, 1.2], "O57": [3.9, 11.01, 6.22], "O60": [10.33, 5.19, 10.02], "O62": [3.07, 5.34, 11.39], "O63": [4.26, 6.1, 8.15], "O64": [8.54, 0.66, 5.96], "O66": [6.1, 0.72, 6.72], "O67": [0.93, 8.76, 6.44], "O68": [3.15, 0.07, 3.58], "O74": [6.98, 1.3, 9.11], "O76": [7.83, 10.94, 7.94], "O79": [8.48, 5.84, 0.88], "O80": [8.32, 7.81, 3.29], "O81": [10.21, 5.95, 4.18], "O82": [1.46, 4.56, 9.48], "O83": [10.78, 4.32, 7.39], "O84": [5.43, 10.6, 4.15], "O85": [9.56, 7.7, -0.61], "O86": [8.98, 8.86, 7.93], "O88": [8.49, 2.92, 7.65], "O89": [1.21, 10.19, 2.52], "O90": [3.09, 9.43, 9.77], "Si92": [8.43, 2.28, 6.23], "Si97": [6.47, 0.14, 8.17], "Si99": [9.24, 7.37, 7.35], "Si100": [3.17, 1.24, 10.9], "Si101": [0.7, 7.67, 7.59], "Si102": [2.01, 4.2, 10.93], "Si103": [9.87, 6.24, 0.03], "Si105": [8.77, 6.72, 4.38], "Si107": [2.19, 10.42, 3.76], "Ce108": [8.22, 8.57, 0.72]}}, {"charge": "−1", "unpaired_electrons": 1, "carriers": "on or beside the defect", "lowest_of_the_charges_tried_at_fermi_levels": "above 4.01 eV", "formation_energy_in_r2scan_ev": 4.5, "correction_included_in_hse06_ev": -0.1, "bonds_of_the_added_Ce": "O at 2.21, O at 2.23, O at 2.25, O at 2.27, O at 2.72, O at 2.76 Å", "atoms_with_most_spin": [{"atom": "Ce108", "spin": 0.99}], "unpaired_electrons_tried_in_either_method": [1], "starts": {"HSE06": 1, "r²SCAN": 8}, "largest_force_ev_per_angstrom": 0.033, "relaxed_positions_of_atoms_that_moved_over_0.15_angstrom": {"Hf1": [4.79, 9.17, 5.6], "Hf2": [11.31, 10.86, 1.59], "Hf3": [3.41, 10.64, 8.29], "Hf5": [11.06, 4.05, 5.29], "Hf7": [6.91, 9.37, 3.47], "Hf9": [4.99, 0.6, 5.16], "Hf10": [8.58, 10.28, 6.04], "Hf11": [10.76, 2.42, 1.66], "Hf12": [3.77, 7.04, 3.58], "Hf13": [0.23, 5.48, 2.45], "Hf14": [6.1, 4.34, 4.72], "Hf15": [0.98, 3.58, 7.83], "Hf16": [8.99, 4.49, 8.72], "Hf17": [8.75, 1.03, 3.81], "O19": [5.29, 10.96, 8.64], "O20": [7.23, 2.78, 5.27], "O21": [7.88, 9.76, 10.22], "O22": [9.91, 3.03, 11.46], "O23": [4.5, 1.86, 2.21], "O26": [1.35, 10.92, 5.03], "O27": [1.28, 10.96, 7.68], "O28": [5.47, 7.98, 3.95], "O29": [9.03, 7.66, 5.77], "O31": [2.81, 2.77, 10.84], "O33": [10.52, 10.56, 6.37], "O36": [0.73, 4.02, 0.92], "O37": [5.55, 4.58, 6.59], "O39": [9.69, 2.55, 5.2], "O40": [3.76, 8.71, 7.46], "O41": [4.76, 1.16, 10.74], "O42": [1.89, 6.62, 7.28], "O43": [6.62, 2.28, 0.77], "O45": [0.93, 8.21, 9.06], "O47": [6.77, 9.32, 5.95], "O48": [8.36, 6.17, 7.92], "O50": [6.39, 3.72, 2.72], "O52": [9.8, 9.8, 1.54], "O55": [6.58, 9.66, 1.69], "O56": [11.01, 6.34, 1.1], "O57": [3.91, 11.02, 6.24], "O58": [3.94, 7.13, 5.7], "O60": [10.36, 5.03, 9.98], "O62": [3.07, 5.34, 11.42], "O63": [4.22, 6.09, 8.19], "O64": [8.49, 0.65, 5.91], "O66": [6.09, 0.78, 6.77], "O67": [0.89, 8.77, 6.42], "O68": [3.18, 0.05, 3.58], "O73": [3.09, 9.09, 4.13], "O74": [7.0, 1.29, 9.16], "O76": [7.88, 10.98, 7.9], "O79": [8.56, 5.77, 0.84], "O80": [8.3, 7.79, 3.29], "O81": [10.21, 5.95, 4.15], "O82": [1.52, 4.52, 9.48], "O83": [10.75, 4.33, 7.33], "O84": [5.46, 10.61, 4.23], "O85": [9.6, 7.58, -0.81], "O86": [9.0, 8.89, 7.91], "O88": [8.53, 2.87, 7.65], "O89": [1.24, 10.16, 2.53], "O90": [3.14, 9.45, 9.81], "Si92": [8.42, 2.26, 6.21], "Si94": [1.75, 8.88, 10.29], "Si95": [0.59, 10.36, 6.32], "Si96": [6.06, 2.18, 2.3], "Si97": [6.5, 0.14, 8.18], "Si99": [9.26, 7.38, 7.37], "Si100": [3.19, 1.22, 10.92], "Si101": [0.71, 7.67, 7.58], "Si102": [2.04, 4.17, 10.94], "Si103": [9.91, 6.21, -0.08], "Si105": [8.76, 6.73, 4.39], "Si107": [2.21, 10.41, 3.77], "Ce108": [8.17, 8.5, 0.67]}}]}